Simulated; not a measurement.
{"formula": "MgCd4S5", "space_group": "R3m", "property": "point defect", "of": {"defect": "interstitial Cd"}, "method": {"name": "HSE06 supercell at one k-point, with the atoms held where r²SCAN+rVV10 left them after a search in PBEsol, and corrected for its size", "program": "VASP 6.6.1, with our DFT code for the band gap and the permittivities, and pydefect 0.10.1 for the correction", "known_error": "This sort of defect wasn't checked systematically, but donors' levels deeper than 0.1 eV were 0.3 eV from measured ones on average, and anion vacancies' 0.5 eV."}, "notes": ["Charges from +2 to 0 were calculated, in a supercell of 70 atoms whose images lie 10.9 Å apart. There, at one mean-value k-point, away from Γ, VASP relaxed seven defect structures with PBEsol, and then, with r²SCAN+rVV10, the best at each charge that the defect held. A relaxation stops, often at its first step in the second functional, once it is predicted to gain under 4 meV more in the first or 8 meV in the second, and that gain is counted. One that runs out of steps may have up to 50 meV left. The size correction (after Kumagai and Oba) uses a static permittivity of 8.2 to 8.3 by axis.", "Each charge's spin was chosen in PBEsol, at a k-point that splits degenerate levels, so a higher one may be the true one. Only its likeliest places were calculated, so a lower one may have been missed. Only the nearest neighbours are listed, so longer bonds may be left out.", "The remaining notes are on the crystal's structure and ground state.", "The gap in r²SCAN+rVV10 is typically 20 to 30% too narrow, by our tests."], "caution": "Some of these results are doubtful; see the notes after them.", "structure": {"cell": {"a": 4.108, "c": 50.325}, "sites": [["Mg", "3a", 0, 0, 0], ["Cd", "3a", 0, 0, 0.2], ["Cd", "3a", 0, 0, 0.398], ["Cd", "3a", 0, 0, 0.6008], ["Cd", "3a", 0, 0, 0.7991], ["S", "3a", 0, 0, 0.1497], ["S", "3a", 0, 0, 0.3476], ["S", "3a", 0, 0, 0.5506], ["S", "3a", 0, 0, 0.7488], ["S", "3a", 0, 0, 0.9515]], "relaxed_in": "r²SCAN+rVV10", "starting_structure": "a calculated one from the Alexandria database"}, "values": {"host_band_gap_eV": 2.39, "stable_charges": [2, 0], "further_charges_may_be_stable": true, "transition_levels": [{"charges": "+2/0", "above_valence_band_eV": null, "below_conduction_band_eV": null}]}, "ground_state": {"method": "r²SCAN+rVV10", "program": "our DFT code", "energy_above_hull_meV_per_atom": 16, "magnetic_order": "none"}, "notes_on_the_results": {"notes": ["VASP then ran HSE06 on three of the defect's structures and on the perfect cell, with the atoms held. Those are the states that were stable in r²SCAN or might become so, and the hybrid hasn't tested any other charge. The valence-band top is the perfect cell's highest level, moved by r²SCAN's step from its k-point to the true top, and the gap of 2.4 eV is HSE06's by our DFT code.", "As the Fermi level rises through the gap, the defect's charge goes from +2 to 0. (+2/0) isn't settled: at a charge of 0, a further electron may well be held like the one before it, but this method can't show by how much. It isn't known whether the defect can turn negative.", "Counting from the valence-band top, the study from r²SCAN+rVV10's energies, in the same gap, has (+2/+1) not settled; (+1/0) not settled. Not all of that study's levels are settled.", "At a charge of +2, it has 4 S at 2.50 to 2.54 Å. At a charge of +1, with one unpaired electron and 54% of the atoms' spin on one Cd and three S, it has 4 S at 2.60 Å, 3 Cd at 2.95 Å and 3 Mg at 3.14 Å.", "These further numbers aren't settled. By HSE06's own states, at +2, +1 and 0, (+1/0) lies 0.14 eV inside the conduction band."]}, "run_times": {"this_property": ["Our DFT code, r²SCAN single point, 2 runs (10 atoms): 7 s (49 k-points) and 14 s (196 k-points) on 4 vCPUs (AMD EPYC).", "Our DFT code, r²SCAN single point with band energies, 3 runs (10 atoms): from 8 s (49 k-points, bands at 3 k-points) to 14 s (49 k-points, bands at 28 k-points) on 4 vCPUs (AMD EPYC), summing to 35 s.", "Our DFT code, HSE06 single point (10 atoms, 49 k-points): 30 s on 16 vCPUs (AMD EPYC).", "Our DFT code, r²SCAN DFPT Γ-point phonons, permittivity and Born charges with their ground state (10 atoms, 100 k-points, further k-points of its own for the field's response): 67 s on 16 vCPUs (AMD EPYC).", "pydefect, finite-size charge corrections, 14 runs: 2 to 5 s each on 4 vCPUs, summing to 38 s.", "Its runs, timed or not, include those on the perfect crystal, and the semilocal search for the defect's structures."]}}